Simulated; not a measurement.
{"series": "Ru adatoms on Ir(111), with a pseudomorphic cap beneath them", "what_changes": "the cap", "about": "These values are gathered from the members' own records, and the series may have further members that aren't given here. A pair of members is compared in the methods that have both. The methods disagree on it if two put it in opposite orders, each by more than any stated margin, and it's otherwise too close to tell if one is within that margin. Signs are counted likewise. A percentage is null where the mean size is within the margin. Agreement between methods doesn't show that they're right.", "quantities": [{"quantity": "barrier for hopping, in the easiest direction, in eV", "methods_and_checks": [{"for": ["none"], "about": "Plane-wave PAW in the DFT code. Sites and paths were searched on a learned potential that was corrected to each member's first method, and were converged in every semilocal one, while any hybrid's values are single points. A barrier for hopping is the highest saddle on the lowest route that was found from the adatom's lowest site to a copy of it, less that site's energy. On flat faces, mostly of metals, r²SCAN+rVV10's barriers have a median error of 26% against 87 measurements, which misses our mark of 20%."}, {"for": ["2 Cu layers", "1 Ru layer", "2 Ru layers", "1 Rh layer", "2 Rh layers", "1 Pt layer", "2 Pt layers"], "about": "Plane-wave PAW in the DFT code. Sites and paths were searched on a learned potential that was corrected to each member's first method, and were converged in every semilocal one, while any hybrid's values are single points. A barrier for hopping is the highest saddle on the lowest route that was found from the adatom's lowest site to a copy of it, less that site's energy. On flat faces, mostly of metals, r²SCAN+rVV10's barriers have a median error of 26% against 87 measurements, which misses our mark of 20%. No strained, capped, alloyed or partly covered metal was among them."}], "members": [{"member": "none", "note": "Its own record lists a doubt.", "r²SCAN+rVV10": 0.247, "PBEsol": 0.354, "RPBE": 0.278}, {"member": "2 Cu layers", "note": "Its own record lists a doubt, and the adatom is only metastable on the surface. A rearranged structure has an adsorption energy of -4.61 eV in r²SCAN+rVV10.", "r²SCAN+rVV10": 0.26, "PBEsol": 0.426, "RPBE": 0.084}, {"member": "1 Ru layer", "r²SCAN+rVV10": 0.485, "PBEsol": 0.576, "RPBE": 0.519}, {"member": "2 Ru layers", "r²SCAN+rVV10": 0.599, "PBEsol": 0.641, "RPBE": 0.589}, {"member": "1 Rh layer", "note": "Its own record lists a doubt.", "r²SCAN+rVV10": 0.202, "PBEsol": 0.249, "RPBE": 0.199}, {"member": "2 Rh layers", "note": "Its own record lists a doubt.", "PBEsol": 0.391, "r²SCAN+rVV10": 0.216, "RPBE": 0.263}, {"member": "1 Pt layer", "r²SCAN+rVV10": 0.15, "PBEsol": 0.169, "RPBE": 0.154}, {"member": "2 Pt layers", "r²SCAN+rVV10": 0.171, "PBEsol": 0.182, "RPBE": 0.167}], "agreement": {"margin": 0.02, "all methods": {"on_each_member's_sign": {"agree": 8, "disagree": 0}, "on_each_pair's_order": {"agree": 20, "disagree": 6, "too_close_to_tell": 2}}, "PBEsol against r²SCAN+rVV10": {"on_each_member's_sign": {"agree": 8, "disagree": 0}, "on_each_pair's_order": {"agree": 24, "disagree": 1, "too_close_to_tell": 3}, "mean_difference": 0.0822, "mean_absolute_difference_as_percent_of_the_mean_size": 28.2, "mean_absolute_difference_in_changes_between_members_as_percent_of_their_mean_size": 43.1}, "RPBE against r²SCAN+rVV10": {"on_each_member's_sign": {"agree": 8, "disagree": 0}, "on_each_pair's_order": {"agree": 20, "disagree": 4, "too_close_to_tell": 4}, "mean_difference": -0.00962, "mean_absolute_difference_as_percent_of_the_mean_size": 13.3, "mean_absolute_difference_in_changes_between_members_as_percent_of_their_mean_size": 38.5}}}, {"quantity": "adsorption energy, in eV", "methods_and_checks": ["Plane-wave PAW in the DFT code. Sites and paths were searched on a learned potential that was corrected to each member's first method, and were converged in every semilocal one, while any hybrid's values are single points. An adsorption energy is from the clean slab and the free atom, and is negative where the atom binds. Against 26 measured adsorption energies of metal atoms, nearly all on metals, r²SCAN+rVV10's median error is 26% (0.53 eV; always guessing the measured median gives 15%), and it binds too strongly in 21. That misses our mark of 10%."], "members": [{"member": "none", "note": "Its own record lists a doubt.", "r²SCAN+rVV10": -4.949, "PBEsol": -5.672, "RPBE": -4.303}, {"member": "1 Cu layer", "note": "Its own record lists a doubt, and the adatom is only metastable on the surface. A rearranged structure has an adsorption energy of -5.15 eV in r²SCAN+rVV10.", "r²SCAN+rVV10": -4.037, "PBEsol": -4.992, "RPBE": -3.163}, {"member": "2 Cu layers", "note": "Its own record lists a doubt, and the adatom is only metastable on the surface. A rearranged structure has an adsorption energy of -4.61 eV in r²SCAN+rVV10.", "r²SCAN+rVV10": -3.833, "PBEsol": -4.54, "RPBE": -2.91}, {"member": "1 Ru layer", "r²SCAN+rVV10": -5.671, "PBEsol": -6.657, "RPBE": -5.158}, {"member": "2 Ru layers", "r²SCAN+rVV10": -5.458, "PBEsol": -6.468, "RPBE": -4.971}, {"member": "1 Rh layer", "note": "Its own record lists a doubt.", "r²SCAN+rVV10": -4.638, "PBEsol": -5.253, "RPBE": -3.917}, {"member": "2 Rh layers", "note": "Its own record lists a doubt.", "PBEsol": -5.703, "r²SCAN+rVV10": -4.831, "RPBE": -4.216}, {"member": "1 Pt layer", "r²SCAN+rVV10": -4.042, "PBEsol": -4.576, "RPBE": -3.293}, {"member": "2 Pt layers", "r²SCAN+rVV10": -4.377, "PBEsol": -4.819, "RPBE": -3.597}], "agreement": {"margin": 0.02, "all methods": {"on_each_member's_sign": {"agree": 9, "disagree": 0}, "on_each_pair's_order": {"agree": 33, "disagree": 3}}, "PBEsol against r²SCAN+rVV10": {"on_each_member's_sign": {"agree": 9, "disagree": 0}, "on_each_pair's_order": {"agree": 33, "disagree": 2, "too_close_to_tell": 1}, "mean_difference": -0.76, "mean_absolute_difference_as_percent_of_the_mean_size": 16.4, "mean_absolute_difference_in_changes_between_members_as_percent_of_their_mean_size": 32.2}, "RPBE against r²SCAN+rVV10": {"on_each_member's_sign": {"agree": 9, "disagree": 0}, "on_each_pair's_order": {"agree": 35, "disagree": 0, "too_close_to_tell": 1}, "mean_difference": 0.701, "mean_absolute_difference_as_percent_of_the_mean_size": 15.1, "mean_absolute_difference_in_changes_between_members_as_percent_of_their_mean_size": 23.5}}}]}